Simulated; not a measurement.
{"formula": "Sc8C4N", "space_group": "R-3m", "property": "phonon-limited electrical resistivity", "method": {"name": "An attempt at harmonic phonons and their coupling to the electrons by linear response in r²SCAN, without spin–orbit coupling, and then at the Boltzmann equation, whose result our own script scales to the converged plasma energy", "program": "dft", "known_error": "In our tests it gave 0.35 to 1.6 times the measured resistivities of 37 compounds, and typically 0.85 times."}, "notes": ["The DFT code relaxed the crystal again in r²SCAN, where its volume is the same. Linear response gave its harmonic phonons and their coupling to the electrons, on a mesh that stands for a supercell 11 Å wide. The electrons' smearing of 0.4 eV, with which the phonons were calculated, can hide a weak charge-density wave. For the sums over the Fermi surface, the phonons and their coupling were interpolated onto a much denser mesh.", "The remaining notes are on the crystal's structure and ground state.", "r²SCAN can give a metal moments that are too large, or that the real one lacks, and can choose the wrong order."], "caution": "Some of these results are doubtful; see the notes after them.", "values": {"resistivity_300K_microohm_cm": null}, "structure": {"cell": {"a": 6.624, "c": 16.251}, "sites": [["Sc", "6c", 0, 0, 0.2607], ["Sc", "18h", 0.1608, 0.8392, 0.589], ["C", "3a", 0, 0, 0], ["C", "9e", 0.5, 0, 0], ["N", "3b", 0, 0, 0.5]], "relaxed_in": "r²SCAN", "starting_structure": "a calculated one from the Alexandria database"}, "ground_state": {"method": "r²SCAN", "program": "dft", "energy_above_hull_meV_per_atom": 36, "magnetic_order": "ferromagnetic", "kind_of_order_is_decided_in_this_method": false}, "notes_on_the_results": {"notes": ["No value is given. The ground state has moments, which a run in PBEsol didn't keep, and this calculation is of the crystal without them.", "It is a semimetal or a poor metal, with a plasma energy of 1.1 eV in r²SCAN, whose few carriers depend too much on the functional and the mesh. The run for the linear response has 8.5 times as many states at the Fermi level as the ground state's, so its coupling could be that of another state. Relaxed again, its volume is the same. The run's numbers follow all the same. They may be far off.", "By the Boltzmann equation, phonons give a perfect crystal 560 μΩ cm at 300 K, as the inverse of its mean conductivity. It is 498 in the plane of a and b, and 746 along c.", "Carriers, in r²SCAN: a plasma energy of 1.11 eV, 1.76 states per eV per atom at the Fermi level, and a root mean square speed of 0.07 × 10⁶ m/s. The plasma energy is a root mean square over directions. It is 1.20 in the plane of a and b, and 0.885 along c. The density of states is averaged over much less than 0.1 eV, and a mean over that range differs from it.", "Scattering: λ = 0.75, and λ_tr = 0.79 with each collision counted by how much it turns the current. Half of λ_tr comes from phonons under 29.6 meV. The lifetime, by Drude's formula, is 7.12 fs.", "In μΩ cm, the resistivity is 1207 λ_tr over the square of the plasma energy in eV, times 0.85 for how fully 300 K excites the phonons, and times 0.84 for the rest: the current favours the states that scatter least, and the bands change within kT of the Fermi level. With only the temperature and the phonons' excitation changed, as in Ziman's formula, it rises by 0.430% per K at 300 K, and falls to 43.7 μΩ cm at 77 K, where that formula errs high. Half of the resistivity at 77 K comes from phonons under 21.7 meV.", "The mean free path, weighted by the current, is 1.47 nm. That is so short that a real crystal's resistivity would begin to saturate, below this value. A square wire 8 nm wide along a, the best of three directions at right angles, would have 546 μΩ cm, if its walls scatter every electron diffusely. Wires in other directions may differ: in our two tests on cubic metals, they gave up to 7% more in NiAl, and about twice as much in ReO₃.", "By Drude's formula, the resistivity is scaled from the plasma energy on the Fermi surface's mesh to the converged one. The mean free path isn't scaled, and its change with the mesh isn't given. With an eighth of the points on the mesh for the Fermi surface, the resistivity comes out within 1%, and the wire's differs by under 1%. The density of states on the mesh for the Fermi surface is 6% above the converged one, so λ is probably about as much too high. The figure that is given for the states at the Fermi level is the converged one, and not the mesh's. The phonons' own mesh wasn't refined. The phonons were calculated directly at none of the wavevectors that would double the primitive cell, so an instability there could be missed.", "The Fermi level lies on a narrow peak, where the density of states is 205% above its mean over about 0.2 eV either way. The smeared phonons don't feel that peak, and scattering would wash it out, so λ may be too high. Spin fluctuations are left out, and if they are strong here they would add to the resistivity."]}, "run_times": {"this_property": ["r²SCAN single point, 2 runs (13 atoms): 13 s (4×4×4 k-mesh) and 28 s (432 k-points) on 4 vCPUs (Intel Xeon).", "r²SCAN relaxation (13 atoms, 6×6×6 k-mesh, 4 steps): 13 s on 16 vCPUs (Intel Xeon).", "r²SCAN DFPT electron–phonon coupling with its ground state, Boltzmann resistivity and Eliashberg equations (13 atoms, 243 k-points, 9-point q-mesh, 4,608-point fine k- and q-mesh): 1.7 h on 60 vCPUs (Intel Xeon).", "Together these used 104 vCPU-hours."]}}